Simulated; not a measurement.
{"reaction": "[WO₂(OH)₂(H₂O)₂] + C₂H₅NO₂ ⇌ [WO₂(C₂H₄NO₂)(OH)(H₂O)] + 2 H₂O", "what": "Exchange of hydroxide, oxide or water for C₂H₅NO₂, to give W(VI) with 1 × glycinate, at a net charge of 0", "ligand": {"name": "glycinate", "as_a_neutral_molecule": "C₂H₅NO₂", "SMILES_without_its_movable_protons,_and_with_its_donors_numbered": "[NH2:1]CC([O-:2])=[O:3]"}, "about": "An equilibrium in water at 25 °C and infinite dilution, of the sort that decides what wet etches, cleans and polishes dissolve and keep in solution. A complex here has one central atom, and is given in its lowest form found, with whatever number of bound waters that has. Ions and ligands are crossed to fill series, so many of these species would really precipitate, polymerise or react further, or form too slowly to be seen, and none of that is considered.", "series": ["Exchange of hydroxide, oxide or water for C₂H₅NO₂, to give M(VI) with 1 × glycinate, at a net charge of 0", "Exchange of hydroxide, oxide or water for L, with a charge of 0, to give W(VI) with 1 × L, at a net charge of 0", "Exchange of hydroxide, oxide or water for C₂H₅NO₂, to give W(VI) with n × glycinate, at a net charge of 0", "Exchange of hydroxide, oxide or water for C₂H₅NO₂, to give W(VI) with 1 × glycinate, at a net charge of q"], "method": {"solvent": "There are two models of the water, both inside a continuum. The fuller one gives each solute 12 explicit outer waters, beyond any that are bound to its centre. The other has no outer waters. The continuum has no hydrogen bonds, and hydrates small or highly charged ions too weakly, so without outer waters a reaction that neutralises charge is often too favourable by many powers of ten.", "structures": "The learned potential OrbMol-v2, with a cheap continuum and corrections from DFT, searched the number of bound waters, the donors, the protons' places, the shape and the conformation. The lowest forms were then relaxed in B3LYP-D4 by PySCF, in C-PCM water with SMD's radii, with def2-SVP on H to F, def2-TZVP on heavier atoms (less the main groups' f functions), and diffuse functions on N, chalcogens and halogens. They were ranked by their free energy in ωB97M-V, the main method, less 8 kJ/mol for each bound water, which is our estimate of its gain from outer waters. The lowest was given outer waters, as were any close second and any likely form with one or two more bound waters, which may last only among outer ones. The lowest of those was then taken, by that method and the potential's vibrations, or by DFT's own where those were in doubt. It's used in every method. The model with no outer waters uses the form from which that cluster was begun, which needn't be its own lowest. Except under its clusters, a species is described below as it is with no outer waters.", "outer_waters": "The learned potential searched about 250 arrangements of the outer waters on that form, and B3LYP-D4 relaxed the whole of the likeliest cluster in which the solute keeps its protons and ligands. Its vibrations are from one-sided differences of DFT's forces, less the potential's estimate of their anharmonic error. A solute X has the chemical potential of X(H₂O)₁₂, less that of (H₂O)₁₂ at a twelfth of the liquid's concentration. One minimum so stands for the liquid's many arrangements. Bound waters may come off as it relaxes, which leaves more than 12 outer ones, and those further ones are subtracted at water's own chemical potential. The solute's conformation isn't searched again among the waters, so it may keep an inner hydrogen bond that they would really open. A free ligand, or an ion with only water's ligands, usually has the mean of two or three independent searches. Any CCSD(T) value with outer waters is ωB97M-V's, plus what CCSD(T) changes in the reaction without them, in which each proton is for this counted as H₃O⁺ less H₂O. There is none if a species has another form among the waters.", "free_energies": "All methods share the terms for nuclear motion: a rigid rotor with B3LYP-D4's unscaled harmonic vibrations, from differences of its forces, with Grimme's free-rotor entropy for modes under about 100 cm⁻¹. Small imaginary wavenumbers, which waters' nearly free turns often give, count as real. The terms include the spin's multiplicity and the symmetry number, which for a complex and its clusters is that of its donors on the nearest ideal polyhedron, halved if it's chiral and its ligand isn't. A linear complex has the whole molecule's, if that is larger. Other forms, conformers and orbital degeneracy aren't counted. Solutes are at 1 mol/L, and water is the pure liquid.", "stand_ins": "So it searched again, with a closed-shell element standing in for the centre, for the outer waters of [WO₂(OH)₂(H₂O)₂], and for the outer waters of [WO₂(C₂H₄NO₂)(OH)(H₂O)]. DFT relaxed both results with the real element, and the second was taken if it was clearly lower or a new form.", "energies": "Final energies are single points by PySCF, in the def2-TZVPD basis with density fitting, in SMD's continuum of water at 25 °C, with SMD18's radii for Br and I and at least 2 Å for each metal. Elements past Kr have def2's scalar-relativistic core potentials, and there is no other relativity, no spin–orbit coupling and no counterpoise correction. The second continuum is C-PCM, with 1.2 times the van der Waals radii (1.32 Å for H, and at least 2.4 Å for metals) and no surface tensions. The values in a vacuum are on the same structures. There most ions with two or more negative charges don't bind their last electrons, which only the basis holds in. CCSD(T) is a composite estimate of its basis limit in a vacuum, with ωB97M-V's solvation energy added: Hartree–Fock in quadruple zeta, MP2's correlation extrapolated from triple and quadruple zeta (both by PySCF), and Psi4's DLPNO-CCSD(T) less its local MP2 in triple zeta, with its normal cut-offs, but for a tight one on pairs and looser ones on triples. The bases are jun-cc-pV(n+d)Z for H, B to F and Al to Cl, cc-pwCVnZ for the d block, and aug-cc-pwCVnZ less its highest diffuse shell for the heavier p block, with core potentials from Cu on. The d block's outer cores and the heavier p block's d shells are correlated, and other cores are frozen. On 14 small reactions of ours, the local approximation was 0.014 eV (0.6% of their mean size) from canonical CCSD(T) on average, and at most 0.04 eV (3%), and bound every complex a little too weakly. ωB97M-V was repeated in def2-QZVPPD, as a check of the basis. Psi4 repeated ωB97M-V as a second code, with PCMSolver's IEF-PCM on the same spheres, in the median of five tilings. It began from PySCF's orbitals in a small basis, and took from PySCF SMD's surface tensions and any core potentials' integrals. The local approximation can err more for a metal's oxo ions than for other species. On seven such reactions it was within 0.04 eV of canonical CCSD(T) for four, and off by 1.0, 2.2 and 2.3 powers of ten for the rest, the last being for HMnO₄'s pKa with no outer waters, which it puts at −2.0 against the canonical −4.3 (about 50% off).", "water": "With outer waters, a water molecule's chemical potential is the step from (H₂O)₁₂ to (H₂O)₁₃, by the means of about 16 searches of each. Without them, it's that of one molecule in the continuum, at 55.34 mol/L.", "properties": "Charges, spins and Wiberg's bond orders are of ωB97M-V's orbitals in SMD, in intrinsic atomic orbitals that are built on the free atoms' Hartree–Fock orbitals. The frontier levels are that calculation's too, where the lowest empty one is often a diffuse state, and the dipole is about the centre of mass.", "tests": "Of 464 species that were searched again with twice the starts, 13 came out over 14 kJ/mol lower with outer waters, which is 2.5 powers of ten in a constant, and 13 as much higher. The largest fall was 25 kJ/mol. Of 925 searches of outer waters on ions that had several, 1 ended over 25 kJ/mol above their middle one, or the lower of two. Such a stray is left out, but wouldn't be noticed in a complex with a ligand, which nearly always has only one. In 189 reactions with no outer waters, ωB97M-V/def2-QZVPPD was 2.9 kJ/mol from the main method on average (4.2% of their free energies' mean size). In 189 reactions with no outer waters, ωB97M-V by Psi4 was 0.9 kJ/mol from the main method on average (1.3% of their free energies' mean size).", "runs": "The runs below include those on rival forms, whose warnings needn't apply to the forms that are used."}, "results": [{"model": "with 12 outer waters", "equation": "[WO₂(OH)₂(H₂O)₂] + C₂H₅NO₂ ⇌ [WO₂(C₂H₄NO₂)(OH)(H₂O)] + 2 H₂O", "known_error": "We found too few measured constants of this sort to check it. As a rough guide, this is the check of our binding constants. Against 553 binding constants that were measured, or follow from measured constants, ωB97M-V's values with 12 outer waters were 2.5 powers of ten off on average (50% of their mean size), with a mean error of +1.8.", "scatter": "Independent searches of one solute's outer waters scatter by about 6 kJ/mol, which here is a standard deviation of about 1.3 in the value.", "log₁₀ K of exchange": {"ωB97M-V": 1.8, "PBE0-D3(BJ)": 2.1, "r²SCAN-D4": 0.2, "CCSD(T)": 2.8}, "agreement": "The 4 methods agree in sign, and span 2.6, or 144% of ωB97M-V's value. They share the structures and the model of the water, whose errors aren't in that spread."}, {"model": "with no outer waters", "equation": "[WO₂(OH)₂(H₂O)₂] + C₂H₅NO₂ ⇌ [WO₂(C₂H₄NO₂)(OH)(H₂O)] + 2 H₂O", "known_error": "We found too few measured constants of this sort to check it. As a rough guide, this is the check of our binding constants. Against 553 binding constants that were measured, or follow from measured constants, ωB97M-V's values with no outer waters were 9.3 powers of ten off on average (185% of their mean size), with a mean error of +9.3.", "log₁₀ K of exchange": {"ωB97M-V": 4.3, "PBE0-D3(BJ)": 4.5, "r²SCAN-D4": 2.7, "LC-ωPBE-D3(BJ)": 5.1, "CCSD(T)": 5.3}, "agreement": "The 5 methods agree in sign, and span 2.6, or 60% of ωB97M-V's value. They share the structures and the model of the water, whose errors aren't in that spread.", "in_another_continuum": {"ωB97M-V in C-PCM": 7.2}, "repeats": {"ωB97M-V": 4.26, "ωB97M-V/def2-QZVPPD": 4.38, "ωB97M-V by Psi4": 4.3}}], "free_energy's_parts_kJ_per_mol": {"ωB97M-V energy in a vacuum": -156.5, "ωB97M-V SMD solvation": 143.1, "B3LYP-D4 nuclear motion, with spin and symmetry": -10.9, "total with no outer waters": -24.3, "ωB97M-V change to the model with outer waters": 14.1, "total with 12 outer waters": -10.2}, "species": [{"species": "[WO₂(OH)₂(H₂O)₂]", "spin": "singlet", "coordination_number": 6, "shape": "distorted octahedral", "opposite_each_other": ["H₂O and O", "H₂O and O"], "bonds_to_the_centre": [{"donor": "O", "B3LYP-D4_lengths_Å": [1.736, 1.736], "ωB97M-V_bond_orders": [1.66, 1.66]}, {"donor": "OH", "B3LYP-D4_lengths_Å": [1.942, 1.942], "ωB97M-V_bond_orders": [0.75, 0.75]}, {"donor": "H₂O", "B3LYP-D4_lengths_Å": [2.368, 2.371], "ωB97M-V_bond_orders": [0.2, 0.2]}], "ωB97M-V_charges_e": {"W": 2.06, "O, on average": -0.73, "OH, on average": -0.44, "H₂O, on average": 0.14}, "most_positive_proton": {"on": "O", "ωB97M-V_charge_e": 0.435, "B3LYP-D4_bond_length_Å": 0.972}, "ωB97M-V_levels_eV": {"highest filled": -10.735, "lowest empty": 0.649}, "ωB97M-V_dipole_D": 15.81, "ωB97M-V_SMD_solvation_energy_kJ_per_mol": -199.1, "CCSD_T1_diagnostic": 0.0209, "B3LYP-D4_zero_point_energy_kJ_per_mol": 213.3, "symmetry_number": 2, "searched": {"relaxations by the learned potential": 264, "constitutions ranked by DFT": 16, "forms that DFT began to relax": 6}, "other_forms": [{"form": "[WO₂(OH)₂(H₂O)]", "spin": "singlet", "shape": "trigonal bipyramidal", "donors": {"O": 2, "OH": 2, "H₂O": 1}, "free_energy_above_it_with_no_outer_waters_kJ_per_mol": {"ωB97M-V": 1.0, "PBE0-D3(BJ)": -3.0, "r²SCAN-D4": 3.3, "LC-ωPBE-D3(BJ)": -0.4}}, {"form": "[WO₂(OH)₂]", "spin": "singlet", "shape": "tetrahedral", "donors": {"O": 2, "OH": 2}, "free_energy_above_it_with_no_outer_waters_kJ_per_mol": {"ωB97M-V": 2.8, "PBE0-D3(BJ)": -4.5, "r²SCAN-D4": 8.2, "LC-ωPBE-D3(BJ)": -1.0}}], "its_clusters_with_outer_waters": [{"hydrogen_bonds_given_to_the_outer_waters": 6, "hydrogen_bonds_taken_from_them": 5, "ωB97M-V_charge_on_them_e": 0.2, "B3LYP-D4_bonds_to_the_centre_Å": {"O": [1.749, 1.761], "OH": [1.928, 1.93], "H₂O": [2.247, 2.318]}, "ωB97M-V_chemical_potential_less_that_with_no_outer_waters_kJ_per_mol": -12.8}, {"hydrogen_bonds_given_to_the_outer_waters": 4, "hydrogen_bonds_taken_from_them": 5, "ωB97M-V_charge_on_them_e": 0.04, "B3LYP-D4_bonds_to_the_centre_Å": {"O": [1.741, 1.744], "OH": [1.932, 1.949], "H₂O": [2.291, 2.396]}, "ωB97M-V_chemical_potential_less_that_with_no_outer_waters_kJ_per_mol": 10.9}, {"hydrogen_bonds_given_to_the_outer_waters": 6, "hydrogen_bonds_taken_from_them": 6, "ωB97M-V_charge_on_them_e": 0.17, "B3LYP-D4_bonds_to_the_centre_Å": {"O": [1.741, 1.758], "OH": [1.93, 1.941], "H₂O": [2.297, 2.316]}, "ωB97M-V_chemical_potential_less_that_with_no_outer_waters_kJ_per_mol": -12.2}]}, {"species": "C₂H₅NO₂", "spin": "singlet", "the_ligands'_movable_protons_are_on": {"amine N": 1}, "most_positive_proton": {"on": "N", "ωB97M-V_charge_e": 0.39, "B3LYP-D4_bond_length_Å": 1.029}, "ωB97M-V_most_negative_donor's_charge_e": -0.76, "ωB97M-V_levels_eV": {"highest filled": -9.966, "lowest empty": 1.012}, "ωB97M-V_dipole_D": 15.44, "ωB97M-V_SMD_solvation_energy_kJ_per_mol": -195.6, "CCSD_T1_diagnostic": 0.016, "B3LYP-D4_zero_point_energy_kJ_per_mol": 213.5, "symmetry_number": 1, "searched": {"relaxations by the learned potential": 264, "constitutions ranked by DFT": 4, "forms that DFT began to relax": 11}, "its_clusters_with_outer_waters": [{"hydrogen_bonds_given_to_the_outer_waters": 3, "hydrogen_bonds_taken_from_them": 3, "ωB97M-V_charge_on_them_e": -0.06, "ωB97M-V_chemical_potential_less_that_with_no_outer_waters_kJ_per_mol": -8.4}, {"hydrogen_bonds_given_to_the_outer_waters": 2, "hydrogen_bonds_taken_from_them": 3, "ωB97M-V_charge_on_them_e": -0.11, "ωB97M-V_chemical_potential_less_that_with_no_outer_waters_kJ_per_mol": -5.4}, {"hydrogen_bonds_given_to_the_outer_waters": 3, "hydrogen_bonds_taken_from_them": 5, "ωB97M-V_charge_on_them_e": -0.12, "ωB97M-V_chemical_potential_less_that_with_no_outer_waters_kJ_per_mol": -6.4}]}, {"species": "[WO₂(C₂H₄NO₂)(OH)(H₂O)]", "spin": "singlet", "coordination_number": 6, "shape": "distorted octahedral", "opposite_each_other": ["H₂O and O", "O and amine N of C₂H₄NO₂"], "bonds_to_the_centre": [{"donor": "carboxyl O of C₂H₄NO₂", "B3LYP-D4_lengths_Å": [2.037], "ωB97M-V_bond_orders": [0.53]}, {"donor": "amine N of C₂H₄NO₂", "B3LYP-D4_lengths_Å": [2.345], "ωB97M-V_bond_orders": [0.29]}, {"donor": "O", "B3LYP-D4_lengths_Å": [1.728, 1.743], "ωB97M-V_bond_orders": [1.71, 1.64]}, {"donor": "OH", "B3LYP-D4_lengths_Å": [1.911], "ωB97M-V_bond_orders": [0.82]}, {"donor": "H₂O", "B3LYP-D4_lengths_Å": [2.368], "ωB97M-V_bond_orders": [0.2]}], "ωB97M-V_charges_e": {"W": 2.04, "C₂H₄NO₂": -0.38, "H₂O": 0.14, "O, on average": -0.71, "OH": -0.39}, "most_positive_proton": {"on": "O", "ωB97M-V_charge_e": 0.436, "B3LYP-D4_bond_length_Å": 0.971}, "ωB97M-V_levels_eV": {"highest filled": -10.525, "lowest empty": 0.574}, "ωB97M-V_dipole_D": 15.75, "ωB97M-V_SMD_solvation_energy_kJ_per_mol": -190.1, "CCSD_T1_diagnostic": 0.0205, "B3LYP-D4_zero_point_energy_kJ_per_mol": 302.2, "symmetry_number": 0.5, "searched": {"relaxations by the learned potential": 704, "constitutions ranked by DFT": 89, "forms that DFT began to relax": 21}, "other_forms": [{"form": "[WO₂(C₂H₅NO₂)(OH)₂(H₂O)]", "spin": "singlet", "shape": "octahedral", "donors": {"carboxyl O of C₂H₅NO₂": 1, "H₂O": 1, "OH": 2, "O": 2}, "the_ligands'_movable_protons_are_on": {"amine N": 1}, "free_energy_above_it_with_no_outer_waters_kJ_per_mol": {"ωB97M-V": 3.2, "PBE0-D3(BJ)": 2.3, "r²SCAN-D4": -8.1, "LC-ωPBE-D3(BJ)": 6.2}}, {"form": "[WO₂(C₂H₅NO₂)(OH)₂]", "spin": "singlet", "shape": "trigonal bipyramidal", "donors": {"carboxyl O of C₂H₅NO₂": 1, "OH": 2, "O": 2}, "the_ligands'_movable_protons_are_on": {"amine N": 1}, "free_energy_above_it_with_no_outer_waters_kJ_per_mol": {"ωB97M-V": 1.5, "PBE0-D3(BJ)": -3.8, "r²SCAN-D4": -8.3, "LC-ωPBE-D3(BJ)": 3.0}}], "B3LYP-D4_harmonic_wavenumbers_cm⁻¹": "66 75 123 129 160 173 205 221 234 264 274 281 302 318 343 439 481 529 589 610 617 653 722 759 893 928 945 971 1080 1101 1165 1297 1321 1361 1415 1578 1588 1716 3080 3144 3484 3548 3746 3777 3823", "B3LYP-D4_atoms_Å": "W 0.000 0.000 0.000; N 0.755 -1.728 1.393; C -0.076 -1.848 2.602; C -0.843 -0.560 2.842; O -1.434 -0.333 3.888; O -0.849 0.279 1.830; H 0.750 -2.604 0.864; H 1.731 -1.554 1.646; H -0.825 -2.643 2.461; H 0.514 -2.095 3.495; O 1.753 1.027 1.216; O -0.374 1.611 -0.551; O 1.522 -0.451 -1.065; O -1.219 -1.026 -0.669; H 2.632 0.618 1.160; H 1.601 1.210 2.159; H 1.669 -1.370 -1.344", "forms_compared_with_outer_waters": {"about": "Each is from its own search, and as DFT left it. Their free energies are by ωB97M-V and the learned potential's vibrations, and are unsure by about 10 kJ/mol. ", "forms": [{"form": "[WO₂(C₂H₄NO₂)(OH)(H₂O)]", "spin": "singlet", "shape": "octahedral", "donors": {"amine N of C₂H₄NO₂": 1, "carboxyl O of C₂H₄NO₂": 1, "H₂O": 1, "O": 2, "OH": 1}, "free_energy_kJ_per_mol": 0}, {"form": "[WO₂(C₂H₅NO₂)(OH)₂(H₂O)]", "spin": "singlet", "shape": "octahedral", "donors": {"carboxyl O of C₂H₅NO₂": 1, "H₂O": 1, "OH": 2, "O": 2}, "the_ligands'_movable_protons_are_on": {"amine N": 1}, "free_energy_kJ_per_mol": 3}]}, "its_clusters_with_outer_waters": [{"hydrogen_bonds_given_to_the_outer_waters": 4, "hydrogen_bonds_taken_from_them": 5, "ωB97M-V_charge_on_them_e": 0.11, "B3LYP-D4_bonds_to_the_centre_Å": {"carboxyl O of C₂H₄NO₂": [2.051], "amine N of C₂H₄NO₂": [2.327], "O": [1.74, 1.76], "OH": [1.892], "H₂O": [2.242]}, "ωB97M-V_chemical_potential_less_that_with_no_outer_waters_kJ_per_mol": -15.4}], "the_first_cluster's_B3LYP-D4_atoms_Å": "W 0.000 0.000 0.000; N 1.473 -1.171 1.369; C 1.246 -0.897 2.792; C -0.142 -0.319 2.989; O -0.724 -0.355 4.070; O -0.661 0.235 1.927; H 1.322 -2.165 1.183; H 2.454 -0.974 1.115; H 1.368 -1.790 3.419; H 1.958 -0.136 3.145; O 1.403 1.585 0.741; O -1.000 1.297 -0.644; O 1.334 -0.247 -1.319; O -0.931 -1.448 -0.256; H 2.330 1.687 0.408; H 1.357 1.979 1.660; H 1.741 -1.169 -1.438; O -1.364 3.159 3.438; H -1.552 3.347 2.480; H -1.588 3.978 3.905; O 1.280 2.630 3.172; H 1.764 3.467 3.222; H 0.330 2.868 3.335; O 3.882 1.875 -0.287; H 4.378 2.682 -0.083; H 3.614 1.936 -1.236; O 2.294 -2.668 -1.536; H 1.629 -3.218 -1.042; H 3.109 -2.724 -1.013; O 2.607 1.738 -2.668; H 2.151 0.942 -2.300; H 2.951 1.477 -3.536; O 4.309 -0.641 0.772; H 4.262 0.243 0.344; H 4.658 -1.231 0.088; O 0.738 -4.372 2.440; H 1.631 -4.073 2.671; H 0.148 -3.933 3.098; O -1.693 3.636 0.789; H -0.877 4.150 0.585; H -1.551 2.792 0.312; O 0.262 -3.984 -0.266; H -0.291 -3.174 -0.271; H 0.417 -4.162 0.692; O 0.728 4.841 0.047; H 1.365 4.361 0.599; H 0.692 4.320 -0.796; O -0.965 -3.248 4.334; H -0.882 -2.278 4.424; H -0.757 -3.598 5.214; O 0.340 3.306 -2.185; H -0.177 2.618 -1.717; H 1.160 2.838 -2.458"}], "run_times": ["a search by a learned potential (OrbMol-v2, with a cheap continuum), with single points by B3LYP-D4 in C-PCM water in PySCF, 6 runs (3 to 23 atoms): 18 to 480 s each on 8 vCPUs (AMD EPYC, Intel Xeon).", "relaxation of the likeliest forms by B3LYP-D4 in C-PCM water, in PySCF, 5 runs (13 to 20 atoms): 130 to 955 s each on 8 vCPUs (AMD EPYC).", "a search by a learned potential (OrbMol-v2, with a cheap continuum), with single points and forces by B3LYP-D4 in C-PCM water in PySCF, 3 runs (16 to 23 atoms): 152 to 731 s each on 8 vCPUs (AMD EPYC).", "relaxation of the likeliest forms by B3LYP-D4 in C-PCM water, in PySCF, 3 runs (3 to 10 atoms): 17 to 198 s each on 4 vCPUs (AMD EPYC).", "vibrations by B3LYP-D4 in C-PCM water, in PySCF, 4 runs (3 to 10 atoms): 5 to 236 s each on 4 vCPUs (AMD EPYC).", "def2-TZVPD single points in PySCF, in four functionals in SMD water, and in ωB97M-V also in C-PCM and a vacuum, 15 runs (3 to 20 atoms): 11 to 952 s each on 4 vCPUs (AMD EPYC, Intel Xeon).", "vibrations by B3LYP-D4 in C-PCM water, in PySCF, 4 runs (13 to 20 atoms): 216 to 609 s each on 16 vCPUs (AMD EPYC, Intel Xeon).", "a search for forms with more bound waters by a learned potential (OrbMol-v2, with a cheap continuum), with single points by B3LYP-D4 in C-PCM water in PySCF, 2 runs (16 to 23 atoms): 46 to 83 s each on 8 vCPUs (AMD EPYC).", "a search of outer waters by a learned potential (OrbMol-v2, with a cheap continuum), 8 runs (46 to 56 atoms): 730 to 1,418 s each on 32 vCPUs (AMD EPYC).", "relaxation with outer waters by B3LYP-D4 in C-PCM water, in PySCF, 13 runs (46 to 56 atoms): 357 to 1,467 s each on 16 vCPUs (AMD EPYC, Intel Xeon).", "a search of outer waters by a learned potential (OrbMol-v2, with a cheap continuum), with a closed-shell stand-in for the centre, 5 runs (49 to 56 atoms): 929 to 1,576 s each on 32 vCPUs (AMD EPYC, Intel Xeon).", "vibrations with outer waters by B3LYP-D4 in C-PCM water, in PySCF, 11 runs (46 to 53 atoms): 1,237 to 2,920 s each on 32 vCPUs (AMD EPYC).", "def2-TZVPD single points in PySCF, in three functionals in SMD water, 6 runs (46 to 49 atoms): 569 to 1,209 s each on 16 vCPUs (AMD EPYC, Intel Xeon).", "def2-TZVPD single points in PySCF, in three functionals in SMD water, 2 runs (53 to 56 atoms): 855 to 1,042 s each on 32 vCPUs (AMD EPYC).", "ωB97M-V/def2-QZVPPD single point in SMD water, in PySCF, 3 runs (3 to 13 atoms): 8 to 213 s each on 4 vCPUs (AMD EPYC).", "ωB97M-V/def2-QZVPPD single point in SMD water, in PySCF (17 atoms): 201 s on 8 vCPUs (AMD EPYC)."]}